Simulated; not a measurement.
{"formula": "Y6Au2Se3S", "space_group": "C2/m", "property": "optical response and colour of a metal", "method": {"name": "r²SCAN", "program": "dft", "known_error": "In our tests on 21 metals, its reflectance near 633 nm missed the measured one by 4 percentage points in the median, but by 19 to 28 in copper, TiN and AuAl₂, and in an earlier test by 38 in VN."}, "notes": ["The spectrum is that of independent particles, without local fields or spin–orbit coupling. The free electrons' damping isn't calculated, but taken as 0.1 eV. The transitions between bands are smeared by 0.1 eV, and their lifetimes, which would smooth peaks and dips, are left out.", "A reflectance is a flat surface's at normal incidence, and the colour is that of its mirror reflection in daylight. They and ε are means over polarisations. The film is free-standing and has that mean ε, and the sunlight is AM1.5G. The sphere is far smaller than the wavelength, and a value for a range is a mean over photon energy.", "The lowest plasmon is taken as the first energy at which ε₁ rises through zero with an ε₂ under 2, or under 5 if that zero is sharp. The strongest peak of energy loss can lie far higher. Over 8 eV ε₁ often grazes zero, so the plasmon can be many eV wide, and another zero could have counted. Its energy hasn't been tested against measurement."], "structure": {"cell": {"a": 18.295, "b": 3.986, "c": 8.389, "beta": 107.81}, "sites": [["Y", "4i", 0.1606, 0, 0.1014], ["Y", "4i", 0.1671, 0, 0.6079], ["Y", "4i", 0.4921, 0, 0.2556], ["Au", "4i", 0.3229, 0, 0.1365], ["Se", "2a", 0, 0, 0], ["Se", "4i", 0.3402, 0, 0.6472], ["S", "2c", 0, 0, 0.5]], "relaxed_in": "r²SCAN", "starting_structure": "a calculated one from the Alexandria database"}, "values": {"unscreened_plasma_energy_of_free_electrons_eV": 2.74, "least_unscreened_plasma_energy_over_polarisations_eV": 2.18, "polarisation_of_plasmon_and_onset": "in the direction in which the crystal conducts best", "lowest_plasmon_eV": 12.46, "interband_onset_eV": null, "reflectance_percent": {"450 nm": 29, "550 nm": 39, "633 nm": 44, "650 nm": 46}, "permittivity_at_633_nm": {"ε1": -1.4, "ε2": 9.4}, "interband_ε2": {"0.5 eV": 42, "0.75 eV": 27, "1 eV": 20, "1.25 eV": 16, "1.5 eV": 14, "2 eV": 9.0, "3 eV": 4.6, "5 eV": 6.9}, "plasmonic_quality_−ε1/ε2_at_633_nm": 0.14, "colour_CIELAB": {"L*": 68, "a*": 1, "b*": 12, "C*": 12}, "sunlight_absorbed_by_an_opaque_piece_percent": 54, "daylight_through_a_10_nm_film_percent": 48, "width_of_hyperbolic_range_eV": 0.0, "absorption_of_a_small_sphere_in_water_um2_per_um3": {"400 to 700 nm": 28, "700 to 1350 nm": 9.1}, "mean_interband_ε2_from_800_to_2500_nm": 22}, "ground_state": {"method": "r²SCAN", "program": "dft", "energy_above_hull_meV_per_atom": 32, "magnetic_order": "none"}, "notes_on_the_results": {"notes": ["The free electrons' plasma energy is 2.74 eV (3.2 at 11° from c, 2.8 along b and 2.2 at 29° from a). The plasmon is given for light polarised in the direction in which the crystal conducts best. That polarisation's ε₁ first rises through zero at 2.45 eV, but with an ε₂ of 6.5 that is too damped to count as a plasmon. The lowest zero that is sharp, or has little loss, is the plasmon at 12.46 eV.", "Up to 8 eV, the mean ε₂ of the transitions between bands has a local peak of 7.8 at 5.8 eV. For light polarised in the direction in which the crystal conducts best, the ε₂ of the transitions between bands is already over 1 at 0.3 eV, the lowest energy that is looked at, so no onset is given. A clear window, in which it stays under 1 just above the plasmon, is looked for only where the plasmon lies under 5 eV.", "At 633 nm, depending on the polarisation, the reflectance runs from 40 to 50%, a contrast of 10 points.", "Between 0.5 and 5 eV, a small sphere of it in water absorbs with its most prominent peak at 2.72 eV, where its cross-section for each volume is 32 μm² per μm³ and ε is 0.70 + 5.3i for the polarisation that absorbs most. The sphere's plasmon needs ε₁ near −3.5 and a small ε₂.", "From 0.63 eV to 1.76 eV, ε₁ is negative for one polarisation and positive for another, and that is the widest of several such stretches. But to count as hyperbolic it has to be larger in size than ε₂ in both, and no such range is 0.05 eV wide. Within that stretch it comes nearest at 1.44 eV, where ε is −5.3 + 14i along b and 7.2 + 16i at 54° from c."]}, "run_times": {"this_property": ["r²SCAN single point with independent-particle optics (12 atoms, 240 k-points, 120-point k-mesh for the optics, 191 bands, k·p interpolation between the k-points): 63 s on 16 vCPUs (AMD EPYC)."]}}